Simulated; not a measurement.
{"property": "capture of carriers at a defect's level", "host": "α-Al₂O₃", "formula": "Al2O3", "space_group": "R-3c", "defect": "La on a site of Al next to an interstitial O", "symbol": "La_Al–O_i", "level": "(0/-1)", "method": "Every value is calculated by DFT, and not measured, in our plane-wave PAW DFT code. Each is under its method's name: the screened hybrid HSE06; DD-r²SCAN, which is r²SCAN with a share of 1/ε∞ = 0.322 of unscreened exact exchange; the middle-range hybrid HISS; or plain r²SCAN, whose gap is too narrow. The cell has 190 sites, on r²SCAN's lattice, with one mean-value k-point and smooth cutoffs centred on 510 eV (HSE06 and HISS) and 540 eV (DD-r²SCAN and r²SCAN). Each charge's start came from a search of many sites, shapes and spins in r²SCAN and HSE06, on an earlier build. HSE06 relaxed those starts. To find two states that a downhill path joins, one charge's structure is then given the other charge and relaxed. Each method relaxed both states at those spins, and followed each along the line through the minima, with closed shells kept unpolarised. Lower electronic states were searched for at both minima's structures, and not at the other points. The points take a looser SCF tolerance than the default, which moved a test's energy by under 0.2 meV. Where the carrier leaves its orbital on the defect, the difference of the two curves is extended as a straight line. Levels have Kumagai and Oba's correction (Phys. Rev. B 89, 195205), and count from that method's own band edges. The ions beyond the cell are added, as a second vibration that a point charge displaces, to the relaxation energies, Huang–Rhys factors, light, barriers and cross-sections. Cross-sections follow Alkauskas, Yan and Van de Walle (Phys. Rev. B 90, 075202), on each method's anharmonic curves. All take HSE06's electron–phonon coupling with the bands within 26 meV of the edge, uncorrected for the cell's charge, and a point charge's Sommerfeld factor at HSE06's harmonic mean mass. That analysis is by our own code. There is no spin–orbit coupling, dispersion term, vibrational entropy or narrowing of the gap by vibrations.", "lab_check": {"result": "This kind missed most of the marks that were set before it was compared with measurements. Only its levels passed. The figures are HSE06's, mostly for Si, Ge and GaN, and no gate oxide or silicon nitride was checked.", "levels": "Passed in HSE06 and DD-r²SCAN, and missed in the other two. 55 of 57 were found, and missed by 0.13 eV on average (10% of the gap), and by up to 0.67. DD-r²SCAN's missed by 0.13, HISS's by 0.18 and r²SCAN's by 0.28. Differences within a host missed by 0.14 eV, which is 90% of their mean size, though those over 0.2 eV had the right sign in 93% of pairs. The only three in oxides (Ga₂O₃ and ZnO) were all about 0.4 eV too shallow (34 to 71% of their depth). HSE06's gaps of GaN and AlN are 8% too narrow, and the other hybrids' 5 to 16% too wide. Oxides' gaps may be further off.", "relaxation_energies": "Missed. 20 were too large by 0.17 eV on average (53% of the measured mean), as an offset and not a factor, and the other hybrids' were larger still. In GaN about 0.07 eV of that comes from how the measured ones are defined. Changes within a host were good to 28%, and those over 0.1 eV had the right sign in 96% of pairs. Ten phonon energies were 37% too low, largely as they leave out the ions beyond the cell.", "light": "Missed. All 16 energies were too low, by 0.45 eV on average (17%; DD-r²SCAN's missed by 12% and HISS's by 11%) and by up to 1.3 in ZnO, though changes over 0.2 eV within a host all had the right sign. Ten widths in GaN were within 11% on average, but their order was unreliable.", "cross_sections": "Missed badly. 30 of 44 got a value. The 16 that release under three times their relaxation energy were off by a median factor of 10, and by up to 10⁵. The other 14 were off by a median factor of about 6,000, and by up to 10¹⁰ or more, nearly all too low, as were all 7 at attractive centres.", "barriers": "Missed. The cross-sections' own had a value for only 11, which missed by 0.02 eV on average, or as much as their size. Of the 16 classical barriers on the curves, 8 were under 0.1 eV, and the rest were 0.12 to 2.3 eV. So a high barrier or a small cross-section here doesn't show that the real capture is slow."}, "known_error": "A random sample, of 69 levels of 25 defects, was repeated in HSE06 in a cell about twice as large, at one k-point. In gaps over 2 eV the levels moved by 0.3% of the gap on average, the relaxation energies by 1.5% of their mean and the barriers by 5% of theirs. In narrower gaps those were 1.3%, 7% and 27%, the last mostly in a few cases. Cross-sections typically moved under twofold, but at worst by over 10⁵ (in Ge). By the later, fuller set of those repeats, about one in nine distances between the minima, and one in seven Huang–Rhys factors, moved by 10% or more. Searching 26 crossings in all coordinates changed their barriers by about 20% of their mean, and lowered 5 by over 0.1 eV. In a small cell, VASP's HSE06 repeated 172 sums of the two relaxation energies to 0.3% of their mean in the wider gaps, and to 0.5% in the narrower. In one more it ended in another electronic state, and was 55% higher. A barrier that rests on an extended curve is rough. Searching 61 defects again, with three times the random moves, found a lower state at 7 of their 183 stable charges (4%).", "definitions": "Q is the mass-weighted distance along the straight line from the higher charge's minimum (x = 0) to the lower's (x = 1). A charge's relaxation energy is its energy at the other's structure above its own minimum. Its phonon energy is from the cell's curvature along Q about that minimum, and its Huang–Rhys factor counts the phonons in its relaxation. A barrier on the curves is the least classical energy at which the two states meet, with the carrier at its band's edge. Tunnelling or a crossing off the line can make a real activation energy far lower, and a repulsive centre's field adds to it. Marcus's is (released − λ)²/4λ, for the mean relaxation energy λ, where the two are within twofold. A capture is inverted if it releases more than the final charge's relaxation energy. Light's energies are vertical ones, between the level and that band's edge. They're given where they lie in the gap and both charges keep the carrier on the defect, and don't show that it glows. A width is at half height, for a Gaussian. It takes one vibration along the line for all those in the cell, and so is narrower than they would give wherever soft and stiff ones both take part. A cross-section is for direct capture by many phonons alone, into one final structure, and is the coefficient over √(3kT/m), with the density-of-states mass. It leaves out capture through excited or hydrogen-like states, other vibrations, Auger capture and light, so a real one can be far larger. The carrier is taken to be in its band, though many oxides trap holes by themselves. A host's atom between the sites, with an empty site beside it, has sometimes just swung aside by about 1 Å, with its bonds whole. A small v is a vacancy.", "notes_with_values_in_HSE06_unless_they_name_another_method": ["Some of these results are doubtful; see the notes after them."], "band_gap_eV": {"HSE06": 8.11, "DD-r²SCAN": 10.15, "HISS": 9.45, "r²SCAN": 7.15}, "level_above_valence_band_eV": {"HSE06": 4.57, "DD-r²SCAN": 5.78, "HISS": 5.49, "r²SCAN": 3.58}, "distance_between_the_minima_u½Å": {"HSE06": 2.62, "DD-r²SCAN": 5.3, "HISS": 5.28, "r²SCAN": 2.46}, "longest_move_of_an_atom_Å": {"HSE06": 0.3, "DD-r²SCAN": 0.75, "HISS": 0.76, "r²SCAN": 0.28}, "part_of_each_relaxation_energy_from_ions_beyond_the_cell_eV": 0.39, "states": [{"charge": 0, "net_spin_μB": 0, "structure_in_HSE06": "One La lies 0.52 Å from a 6-fold site of Al, with 10 O at 2.15 to 2.90 Å. One O lies 0.78 Å from a 4-fold site of O, with 1 O at 1.43 Å, 2 Al at 1.87 to 2.00 Å and 1 La at 2.58 Å. Those two atoms are 2.58 Å apart.", "relaxation_energy_eV": {"HSE06": 2.94, "DD-r²SCAN": 3.44, "HISS": 3.56, "r²SCAN": 2.46}, "phonon_energy_meV": {"HSE06": 69, "DD-r²SCAN": 43, "HISS": 43, "r²SCAN": 69}, "Huang_Rhys_factor": {"HSE06": 40.0, "DD-r²SCAN": 75.0, "HISS": 78.0, "r²SCAN": 34.0}}, {"charge": -1, "net_spin_μB": 1, "structure_in_HSE06": "One O lies between the sites, with 3 Al at 1.85 to 2.40 Å, 3 O at 1.87 to 2.39 Å and 1 La at 2.44 Å. One La lies 0.46 Å from a 6-fold site of Al, with 10 O at 2.16 to 2.97 Å. Those two atoms are 2.44 Å apart. Of the host's other atoms, these have drawn apart: O–Al from 1.97 to 2.74 Å.", "relaxation_is_a_rough_one_from_an_extended_curve_in": "HSE06, DD-r²SCAN, HISS and r²SCAN", "relaxation_energy_eV": {"HSE06": 4.44, "DD-r²SCAN": 5.39, "HISS": 6.17, "r²SCAN": 3.94}, "phonon_energy_meV": {"HSE06": 63, "DD-r²SCAN": 58, "HISS": 58, "r²SCAN": 63}, "Huang_Rhys_factor": {"HSE06": 67.0, "DD-r²SCAN": 90.0, "HISS": 100.0, "r²SCAN": 60.0}}], "electron_capture": {"reaction": "La_Al–O_i(0) + e⁻ → La_Al–O_i(-1)", "centre": "neutral", "energy_released_eV": {"HSE06": 3.55, "DD-r²SCAN": 4.37, "HISS": 3.95, "r²SCAN": 3.57}, "barrier_rests_on_an_extended_curve_in": "HSE06 and r²SCAN", "barrier_on_the_curves_eV": {"HSE06": 0.04, "r²SCAN": 0.01}, "Marcus's_barrier_eV": {"HSE06": 0.0, "DD-r²SCAN": 0.0, "HISS": 0.04, "r²SCAN": 0.01}, "absorbed_light_that_frees_the_carrier_eV": {"HSE06": 6.48, "DD-r²SCAN": 7.81, "HISS": 7.51, "r²SCAN": 6.03}, "direct_multiphonon_cross_section_at_300_K_cm²": {"HSE06": 7.6e-17, "r²SCAN": 1.8e-16}, "in_HSE06": {"coupling_eV_per_u½Å": 0.0083, "coupling_taken_at": "La_Al–O_i(-1)", "Sommerfeld_factor_at_300_K": 1.0, "coefficient_at_300_K_cm³_per_s": 1.4e-09, "cross_section_cm²": {"150 K": 1e-16, "450 K": 6.7e-17}, "its_activation_energy_near_300_K_eV": -0.01}}, "hole_capture": {"reaction": "La_Al–O_i(-1) + h⁺ → La_Al–O_i(0)", "centre": "attractive", "energy_released_eV": {"HSE06": 4.57, "DD-r²SCAN": 5.78, "HISS": 5.49, "r²SCAN": 3.58}, "Marcus's_barrier_eV": {"HSE06": 0.05, "DD-r²SCAN": 0.1, "HISS": 0.02, "r²SCAN": 0.01}, "emitted_light_eV": {"HSE06": 1.63, "DD-r²SCAN": 2.34, "HISS": 1.94, "r²SCAN": 1.12}, "its_width_at_0_K_eV": {"HSE06": 0.81, "DD-r²SCAN": 0.76, "HISS": 0.77, "r²SCAN": 0.73}, "doubts_on_the_cross_section": "An attractive centre often captures much faster through its hydrogen-like states.", "direct_multiphonon_cross_section_at_300_K_cm²": {"HSE06": 1.2e-17, "r²SCAN": 3.3e-16}, "in_HSE06": {"coupling_eV_per_u½Å": 0.093, "coupling_taken_at": "La_Al–O_i(-1)", "Sommerfeld_factor_at_300_K": 15.0, "coefficient_at_300_K_cm³_per_s": 9.3e-11, "cross_section_cm²": {"150 K": 1.2e-17, "450 K": 2.1e-17}, "its_activation_energy_near_300_K_eV": 0.02}}, "agreement_between_methods": {"the_level_lies": {"in the gap's upper half": "HSE06, DD-r²SCAN, HISS and r²SCAN"}, "the_lower_barrier_on_the_curves_is": {"the electron's": "HSE06, DD-r²SCAN, HISS and r²SCAN"}, "the_electron's_capture_is": {"not inverted": "HSE06, DD-r²SCAN, HISS and r²SCAN"}, "the_hole's_capture_is": {"inverted": "HSE06, DD-r²SCAN, HISS and r²SCAN"}, "range_of_λ_among_the_hybrids_as_percent_of_its_mean": 27}, "atoms_in_HSE06": {"orbital_that_takes_the_carrier": "By Löwdin's projections at x = 0.5 and one k-point, which can make like atoms differ, it has 44% on O1 (mostly p) and 44% on O2 (mostly p), and 1% on the half of the atoms that is furthest from the defect.", "bonds_and_near_distances_that_change_most_Å_from_0_to_-1": ["O1–O2 1.425 → 1.872", "Al1–O2 2.292 → 1.989", "Al1–O7 1.889 → 2.123", "O1–Al2 2.003 → 1.849", "O1–La1 2.585 → 2.443", "Al3–O8 1.864 → 1.953"], "columns": "atom | place at x = 0, in Å from the defect's middle | move to x = 1, in Å | moments at x = 0 and 1, in μB | Bader charges likewise", "nearest_atoms": ["O1 | -1.28 0.14 -0.05 | 0.15 0.01 -0.26 | 0.00 0.46 | -0.89 -1.25", "La1 | 1.28 -0.14 0.05 | -0.01 0.01 -0.06 | 0.00 0.01 | 2.11 2.10", "O2 | -2.30 -0.45 0.76 | -0.10 0.11 0.22 | 0.00 0.41 | -0.91 -1.35", "Al1 | -1.10 1.43 1.29 | -0.10 -0.20 -0.10 | 0.00 0.01 | 2.59 2.60", "Al2 | -1.08 -1.56 -1.09 | 0.01 0.04 -0.01 | 0.00 0.00 | 2.59 2.58", "O3 | 3.40 -0.24 0.39 | 0.00 0.00 0.01 | 0.00 0.00 | -1.64 -1.65", "O4 | 0.43 1.80 0.42 | -0.01 -0.01 0.04 | 0.00 0.00 | -1.64 -1.63", "O5 | 0.10 -1.91 0.40 | 0.02 -0.01 0.00 | 0.00 0.00 | -1.63 -1.64", "O6 | -0.18 -0.23 -2.00 | 0.05 -0.07 -0.14 | 0.00 0.05 | -1.66 -1.65", "Al3 | -3.61 -0.15 -0.50 | 0.09 0.00 0.07 | 0.00 0.01 | 2.59 2.59", "O7 | -0.35 2.56 2.61 | -0.02 0.00 0.02 | 0.00 0.00 | -1.73 -1.72", "O8 | -4.95 -0.15 -1.79 | 0.02 0.01 0.02 | 0.00 0.00 | -1.73 -1.72"]}, "curves_in_HSE06": {"columns": "x | Q in u½Å | the cell's energy in eV above its own minimum, of La_Al–O_i(0) | of La_Al–O_i(-1). Brackets mark a point that the curve leaves out, as one charge's electrons are changing their state there or before it, and a dash one that wasn't obtained.", "points": ["-0.72 | -1.88 | 2.617 | –", "-0.54 | -1.42 | 1.422 | –", "-0.37 | -0.97 | 0.623 | –", "-0.20 | -0.54 | 0.178 | (4.205)", "0.00 | 0.00 | 0.000 | (3.960)", "0.25 | 0.66 | 0.221 | 2.241", "0.50 | 1.31 | 0.794 | 0.941", "0.75 | 1.97 | 1.600 | 0.220", "1.00 | 2.62 | 2.544 | 0.000", "1.20 | 3.14 | 3.339 | 0.121", "1.44 | 3.78 | 4.380 | 0.573", "1.71 | 4.48 | 5.530 | 1.364", "2.02 | 5.29 | (6.933) | 2.566"]}, "host_crystal": {"primitive_cell_Å": ["-4.7596 0.0000 0.0000", "2.3798 -4.1219 0.0000", "-2.3798 1.3740 4.3321"], "supercell_matrix": [[-2, -3, -1], [0, 2, -1], [3, 0, -1]], "nearest_image_Å": 12.7, "means_over_directions_in_r²SCAN": {"optical_permittivity": 3.1, "static_permittivity": 10.1, "mean_longitudinal_optical_phonon_meV": 108}, "masses_of_one_band_and_valley_in_HSE06": {"electron": {"density_of_states": 0.38, "harmonic_mean": 0.38}, "hole": {"density_of_states": 2.1, "harmonic_mean": 0.9}}}, "notes_on_the_results": {"notes_with_values_in_HSE06_unless_they_name_another_method": ["This La_Al–O_i(0) lies 0.23 eV above the lowest that was found at that charge, and so is metastable. The level between the two charges' lowest states is at 4.80 eV from the valence band's edge.", "At the other charge's structure La_Al–O_i(0) has a lower electronic state than the one whose values are given: by 0.12 eV in DD-r²SCAN (net spin 0 μB) and 0.07 eV in HISS (net spin 0 μB).", "In La_Al–O_i(0) an atom lies just far enough off its site that our test doesn't count it as the named defect.", "La_Al–O_i(-1) is never the lowest charge (a negative U), by at least 0.52 eV: 0 and -2 are equal at 4.27 eV from the valence band's edge.", "In DD-r²SCAN and HISS an atom ended over 0.25 Å from its start, so the values are for another structure than HSE06's.", "In DD-r²SCAN and HISS an atom moves by over 0.6 Å, so one straight vibration describes the change only roughly."]}, "run_times": ["HSE06 relaxation and search for lower electronic states in our DFT code, 4 runs (191 atoms): 20 to 33 s each on one H100.", "HSE06 in our DFT code: both charges' relaxations, the points of both curves, and the searches for lower electronic states (191 atoms): 192 s on one H100.", "HSE06 relaxation of the perfect supercell, and band edges in the primitive cell, in our DFT code (190 atoms): 22 s on one H200.", "HSE06 electron–phonon couplings with the band edges in our DFT code (191 atoms): 91 s on one H100.", "DD-r²SCAN in our DFT code: both charges' relaxations, the points of both curves, and the searches for lower electronic states (191 atoms): 253 s on one H100.", "DD-r²SCAN relaxation of the perfect supercell, and band edges in the primitive cell, in our DFT code (190 atoms): 14 s on one H200.", "HISS in our DFT code: both charges' relaxations, the points of both curves, and the searches for lower electronic states (191 atoms): 239 s on one H100.", "HISS relaxation of the perfect supercell, and band edges in the primitive cell, in our DFT code (190 atoms): 28 s on one H200.", "r²SCAN in our DFT code: both charges' relaxations, the points of both curves, and the searches for lower electronic states (191 atoms): 584 s on 32 vCPUs (Intel Xeon 6975P-C).", "r²SCAN relaxation of the perfect supercell, and band edges in the primitive cell, in our DFT code (190 atoms): 12 s on 32 vCPUs (AMD EPYC)."]}